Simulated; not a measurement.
{"formula": "Cs4K3NaCl8", "space_group": "R-3m", "property": "effective masses", "method": {"name": "r²SCAN+rVV10 without spin–orbit coupling or phonons, as the bare bands' conductivity masses, averaged over each edge's carriers at 300 K", "program": "The DFT code and BoltzTraP2 26.3.1", "known_error": "We have no test on bands as narrow as its holes', whose masses depend strongly on the functional, and whose real carriers often hop as small polarons, while in our tests the electrons' masses of 12 semiconductors were 8% off HSE06's."}, "notes": ["A carrier's mass is the harmonic mean over directions.", "The distance to the next band is the least at one k-point, among the states within 0.1 eV of the edge.", "The calculated cell is nearly 4 copies of a smaller one. That folds the bands, so the next band can be the same one, brought from another wavevector.", "The remaining notes are on the crystal's structure and ground state.", "The gap of a halide in r²SCAN+rVV10 is typically 25 to 35% too narrow, by our tests."], "values": {"electron_mass_mₑ": 0.45, "electron_masses_by_direction_mₑ": {"in the ab plane": 0.43, "along c": 0.49}, "electron_density_of_states_mass_mₑ": 0.44, "effective_density_of_conduction_states_at_300_K_per_cm3": 7.3e+18, "distance_to_the_next_conduction_band_eV": 0.36, "hole_mass_mₑ": 6.2, "hole_masses_by_direction_mₑ": {"in the ab plane": 6.9, "along c": 5.1}, "hole_density_of_states_mass_mₑ": 6.3, "effective_density_of_valence_states_at_300_K_per_cm3": 4e+20, "distance_to_the_next_valence_band_eV": 0.0}, "structure": {"cell": {"a": 9.07, "c": 23.054}, "sites": [["Cs", "3a", 0, 0, 0], ["Cs", "9e", 0.5, 0, 0], ["K", "9d", 0.5, 0, 0.5], ["Na", "3b", 0, 0, 0.5], ["Cl", "6c", 0, 0, 0.2398], ["Cl", "18h", 0.1604, 0.8396, 0.5708]], "relaxed_in": "r²SCAN+rVV10", "starting_structure": "a calculated one from the Alexandria database"}, "ground_state": {"method": "r²SCAN+rVV10", "program": "dft", "energy_above_hull_meV_per_atom": 49, "magnetic_order": "none"}, "run_times": {"this_property": ["r²SCAN+rVV10 single point with band energies, 5 runs (16 atoms, 16 k-points): from 9 s (bands at 17 k-points) to 44 s (bands at 320 k-points) on 16 vCPUs (Intel Xeon), summing to 2.2 min.", "r²SCAN+rVV10 single point with band energies (16 atoms, 16 k-points, bands at 3 k-points): 10 s on 4 vCPUs (Intel Xeon).", "BoltzTraP2, band interpolation and Boltzmann transport (16 atoms, 20 bands, 197 irreducible k-points): 13 s on 4 vCPUs (AMD EPYC).", "Together these used 37 vCPU-minutes."]}}